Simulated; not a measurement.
{"material": "amorphous W₆₇Ni₃₃", "nominal_atomic_percent": {"Ni": 33.0, "W": 67.0}, "how_its_cells_were_made": "The learned potential PET-MAD-S 1.6 cooled 6 melts of about 100 atoms (starting temperature 2500 to 2800 K) at 20 to 22 K/ps, with its pressure corrected to DFT's, to 45% of their starting temperature, and then to 300 K in a few ps. VASP, in r²SCAN at one k-point, without spin, then relaxed each glass's atoms and volume at 0 K. So fast a quench leaves more disorder than a real glass has, and the composition may really crystallise or unmix.", "cell": "Number 4 of 6. One cell's values scatter about the glass's.", "atoms_in_the_cell": {"Ni": 33, "W": 67}, "structure": {"method": "A learned potential's quench, relaxed in r²SCAN by VASP.", "cubic_cell_side_angstrom": 11.275, "positions_angstrom": {"Ni": [[0.27, 2.73, 0.19], [9.39, 0.95, 4.94], [10.45, 7.01, 10.98], [10.79, 5.38, 3.4], [4.52, 9.42, 7.8], [6.38, 9.47, 6.16], [8.08, 1.66, 7.96], [7.88, 1.62, 1.24], [7.0, 3.6, 9.06], [0.53, 5.25, 0.96], [8.4, 10.34, 7.35], [8.14, 7.67, 10.92], [6.2, 10.9, 1.07], [9.93, 1.54, 2.67], [0.31, 9.13, 10.81], [9.78, 3.34, 4.21], [8.58, 5.21, 10.87], [7.51, 1.26, 3.58], [0.84, 9.84, 8.39], [8.34, 10.81, 2.21], [2.91, 1.74, 5.84], [2.13, 2.31, 9.95], [7.24, 3.53, 3.06], [3.8, 3.94, 5.65], [2.24, 10.7, 6.21], [2.61, 8.09, 3.13], [9.22, 3.89, 8.25], [9.35, 6.47, 1.8], [0.25, 4.9, 7.86], [5.98, 4.81, 5.11], [1.19, 1.08, 1.85], [11.21, 2.59, 9.07], [7.12, 0.61, 5.86]], "W": [[1.52, 9.95, 1.57], [1.08, 3.93, 5.22], [1.0, 7.18, 9.35], [4.2, 9.6, 1.7], [3.81, 6.3, 4.93], [7.27, 8.54, 2.15], [3.43, 0.67, 0.37], [7.39, 5.31, 7.04], [2.21, 4.9, 9.96], [9.86, 7.78, 4.23], [5.29, 1.78, 1.91], [1.04, 0.28, 10.37], [10.39, 2.42, 6.65], [9.96, 5.24, 5.96], [2.71, 3.33, 0.93], [4.93, 4.42, 2.79], [4.41, 5.36, 0.26], [11.12, 7.65, 6.93], [8.3, 5.56, 3.99], [1.14, 6.58, 4.87], [5.34, 2.21, 4.54], [5.43, 2.42, 7.32], [0.49, 3.3, 2.62], [4.73, 4.86, 8.3], [5.93, 10.59, 3.7], [5.35, 7.15, 6.89], [2.91, 2.65, 3.48], [10.77, 4.69, 10.17], [2.46, 8.34, 7.08], [2.52, 7.31, 0.53], [8.96, 2.38, 10.34], [5.14, 10.21, 10.2], [9.74, 8.92, 9.01], [10.65, 10.29, 6.24], [3.51, 0.52, 8.62], [9.24, 6.41, 8.63], [7.0, 5.93, 1.57], [7.86, 3.0, 5.77], [4.48, 2.97, 10.05], [9.74, 8.97, 1.19], [6.31, 11.19, 8.08], [6.42, 1.31, 10.33], [2.44, 5.83, 7.21], [6.68, 3.68, 0.4], [3.06, 11.24, 3.65], [4.62, 0.05, 6.02], [0.38, 7.54, 2.21], [4.11, 8.98, 5.04], [1.06, 1.03, 7.54], [6.85, 8.49, 8.72], [6.58, 6.03, 9.75], [2.75, 9.38, 10.11], [10.16, 0.35, 0.52], [0.67, 1.12, 4.66], [8.4, 7.91, 6.47], [6.56, 7.47, 4.46], [1.09, 9.21, 4.65], [2.32, 5.45, 2.71], [10.02, 0.27, 8.9], [8.33, 9.96, 4.62], [2.59, 3.25, 7.75], [4.71, 7.11, 2.53], [9.32, 3.81, 1.56], [10.72, 10.48, 3.17], [3.95, 7.23, 9.26], [5.58, 7.96, 0.08], [8.04, 10.37, 10.72]]}}, "density": {"method": "The volume that VASP's r²SCAN gave after the learned potential's quench.", "known_error": "Against 31 measured amorphous metals it was 3% high on average, and its root-mean-square error in a change was 9%.", "g_per_cm3": 16.5}, "resistivity": {"method": "Calculated by the Kubo–Greenwood formula, in r²SCAN without spin, by our plane-wave PAW DFT code, at 500 eV on a shifted 3×3×3 mesh. The formula's delta function is broadened to a half-width of 0.1 eV at 1/e of its height. The conductivity is averaged over the axes. The structure is VASP's relaxed one, with no thermal motion, so the temperature enters only by the Fermi function. Spin–orbit coupling, localisation beyond the cell, and a real sample's impurities, voids and surfaces are left out.", "known_error": "It narrowly missed our bar on 93 measured amorphous metals with under 40% of Mn, Fe and Co. It was about 10% low on average, and the root-mean-square error of the logarithm was 26% (32% among films), against 53% for one constant. By a split made afterwards, the 71 that are based on transition metals give 21% against 28%, with 83% of clearly different pairs in the right order, where our bar is 85%. All ten that measure over 300 µΩ cm came out at 0.4 to 0.7 of that. Only one of the 93 held nitrogen, and none was a boride or phosphide of an early transition metal.", "cautions": ["Some of these results are doubtful; see the notes after them."], "at_300_k_microohm_cm": 143.0, "at_other_broadenings_microohm_cm": {"0.05 eV": 152.0, "0.2 eV": 138.0, "0.4 eV": 134.0}, "notes_on_the_results": {"cautions": ["In this cell, the program found no broadening at which the conductivity is level at 300 K.", "Among the checked alloys that were calculated at 100 to 200 µΩ cm, one constant did as well as this method (22%), so a small difference from another such alloy may not be real."]}}, "density_of_states": {"method": "Our sums over the same levels, in r²SCAN without spin, by our plane-wave PAW DFT code, each broadened by exp(−x²/s²) with s = 0.15 eV, and counting both spins.", "known_error": "It wasn't checked against measurements. A measured Sommerfeld coefficient is larger than the bare one, by the electrons' coupling to vibrations and spins.", "at_the_fermi_level_per_ev_and_atom": 0.76}, "run_times": ["r²SCAN ground state and Kubo–Greenwood sums in our DFT code (100 atoms): 287 s on 16 vCPUs (AMD EPYC)."]}